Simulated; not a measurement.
{"series": "Pt(CH2CHCH2)2* → Pt(CH2CHCH2)* + CH2CHCH2* on PtSi(011)", "what_changes": "the layer that covers the face", "about": "These values are gathered from the members' own records, and the series may have further members that aren't given here. A pair of members is compared in the methods that have both. The methods disagree on it if two put it in opposite orders, each by more than any stated margin, and it's otherwise too close to tell if one is within that margin. Signs are counted likewise. A percentage is null where the mean size is within the margin. Agreement between methods doesn't show that they're right.", "quantities": [{"quantity": "the top above the free molecule, in eV", "methods_and_checks": ["Plane-wave PAW DFT. rev-vdW-DF2 made the structures and vibrations, from starts that learned potentials proposed, and r²SCAN+rVV10, optB88-vdW and RPBE are single points on those structures. optB88-vdW is close kin to rev-vdW-DF2, so their agreement shows little. RPBE has no dispersion, so it binds large fragments too weakly, to the slab and to each other. A star marks what is adsorbed. Energies are electronic, with no zero-point energy unless they say so. PET-MAD ran with D3 dispersion. A covered cell keeps its whole layer, and no barrier to getting through that is counted. Against 15 barriers of small molecules on Ru, Rh, Ir and NiAl, derived from measurements (three are those of functionals that match molecular beams, one of them RPBE), the mean absolute error was 0.41 eV (46% of the mean size) in rev-vdW-DF2, 0.50 (55%) in r²SCAN+rVV10, 0.35 (39%) in optB88-vdW and 0.16 (18%) in RPBE. On average rev-vdW-DF2 put the 7 from the gas 0.56 eV (77%) too low, the 5 splittings on the surface 0.29 eV (31%) too low and the 3 recombinations 0.28 eV (22%) too high. In rev-vdW-DF2, 29 differences between them of over 0.2 eV (0.87 on average) were 58% off, and 86% had the right sign. So rev-vdW-DF2 missed our pass mark (0.2 eV and 25%, with differences under 50% off and 85% right in sign). RPBE met it. Trends between faces are barely tested. No measured case had a halogen, a precursor or a large ligand, or was on Mo or a silicide. That check is of clean faces. Among spectators only two values were checked, water's binding among O on Ru and CO's barrier to burning among O on Rh (with 0.44 of a layer, against the measured 0.5), and the mean absolute error was 0.18 eV (20% of the mean size) in rev-vdW-DF2, 0.33 (37%) in r²SCAN+rVV10, 0.18 (21%) in optB88-vdW and 0.27 (30%) in RPBE. These are too few for a pass."], "members": [{"member": "none", "rev-vdW-DF2": -3.32, "r²SCAN+rVV10": -3.88, "optB88-vdW": -3.42, "RPBE": -2.01}, {"member": "H*, 4 in the cell, or 2.5 a nm²", "note": "The saddle's mode hardly changes the reacting Pt–C distance, so it's mainly another motion, such as a turn, a slide or an approach to the slab.", "rev-vdW-DF2": -3.34, "r²SCAN+rVV10": -3.85, "optB88-vdW": -3.45, "RPBE": -2.05}, {"member": "CH2CHCH2*, 6 in the cell, or 3.8 a nm²", "note": "On the lowest proposed path DFT found no saddle, and its products relaxed straight back to the reactants. The path may rise further, so the barrier is a lower bound for it. Its own record lists doubts. ", "rev-vdW-DF2": -1.92, "r²SCAN+rVV10": -2.1, "optB88-vdW": -2.45, "RPBE": -0.31}, {"member": "CH3*, 6 in the cell, or 3.8 a nm²", "note": "On the lowest proposed path DFT couldn't converge this step's saddle, so the barrier is only an estimate, which may be too high or too low. Its own record lists doubts. ", "rev-vdW-DF2": -1.89, "r²SCAN+rVV10": -2.24, "optB88-vdW": -2.04, "RPBE": 0.03}, {"member": "N(CH3)2*, 6 in the cell, or 3.8 a nm²", "rev-vdW-DF2": -1.58, "r²SCAN+rVV10": -2.11, "optB88-vdW": -1.73, "RPBE": 1.36}, {"member": "Cl*, 9 in the cell, or 5.7 a nm²", "note": "The saddle's mode hardly changes the reacting Pt–C distance, so it's mainly another motion, such as a turn, a slide or an approach to the slab. Its own record lists doubts.", "r²SCAN+rVV10": -0.32, "optB88-vdW": -0.43, "RPBE": 2.34}, {"member": "I*, 9 in the cell, or 5.7 a nm²", "note": "Its own record lists doubts. ", "rev-vdW-DF2": -0.44, "r²SCAN+rVV10": -0.55, "optB88-vdW": -0.51, "RPBE": 2.71}, {"member": "Si*, 25 in the cell, or 15.8 a nm²", "note": "Its own record lists doubts.", "r²SCAN+rVV10": -2.39, "optB88-vdW": -2.46, "RPBE": -0.73}, {"member": "Pt*, 28 in the cell, or 17.7 a nm²", "note": "Its own record lists doubts.", "rev-vdW-DF2": -3.06, "r²SCAN+rVV10": -3.36, "optB88-vdW": -3.2, "RPBE": -1.4}]}]}